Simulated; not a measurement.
{"formula": "Ba2Pd4AgGa3", "space_group": "P-4m2", "property": "relaxed structure and formation energy", "method": {"name": "r²SCAN", "program": "dft", "known_error": "On alloys and other crystals with few anions or none in our tests, it missed measured formation enthalpies by 0.05 eV per atom and volumes by 1.5% on average. Its competing phases and elements may have used any of our builds. Put on one zero, their energies agreed within 0.13 meV per atom in nine of ten, but about one magnetic run in fifty ended in another state."}, "notes": ["A learned potential took the relaxation's first steps, and DFT finished it. No distortion of lower symmetry was looked for, except any that an order of spins or orbitals brings, so the crystal may be unstable against one.", "The hull is built from a list of measured and predicted phases of these elements, in the same method. Most of those were relaxed by a learned potential and then loosely by DFT, which in a few left the potential's cell as it was.", "In our tests the cohesive energies of 22 transition metals missed by 0.4 eV per atom on average, and a compound carries its elements' errors in proportion.", "The states at the Fermi level are averaged over about 0.1 eV.", "A label such as Pd1 counts that element's sites, in the structure's order.", "The formation energy is relative to bcc Ba, fcc Pd (ferromagnetic in r²SCAN, unlike the real metal; the moments lower that metal by about 10 meV per Pd atom), fcc Ag and α-Ga.", "Our list of phases has no other structure of this formula, so none was compared."], "values": {"formation_energy_eV_per_atom": -0.62, "energy_above_hull_meV_per_atom": 74, "cohesive_energy_eV_per_atom": 3.81, "band_gap_eV": 0.0, "states_at_fermi_level_per_eV_per_atom": 0.46, "unenhanced_sommerfeld_coefficient_mJ_per_K2_per_mol_of_atoms": 1.09, "density_g_per_cm3": 7.84, "volume_Å3_per_atom": 21.56, "magnetic_order": "none", "dimensions_of_bonding": 3, "is_polar": false, "nearest_neighbours_Å": {"Pd–Ga": 2.55, "Pd–Ag": 2.71, "Ba–Pd": 3.41}, "neighbours": {"Ba": "8 Pd (4 at 3.41 and 4 at 3.45 Å), 2 Ag at 3.48 Å and 6 Ga (2 at 3.48 and 4 at 3.51 Å)", "Pd1 and Pd2": "4 Ga at 2.55 Å, 4 Pd at 3.21 Å and 4 Ba at 3.45 Å", "Pd3": "3 Ga (1 at 2.59 and 2 at 2.71 Å), 2 Ag at 2.71 Å and 4 Ba at 3.41 Å", "Ag": "4 Pd at 2.71 Å, 4 Ga at 3.21 Å and 4 Ba at 3.48 Å [distorted cuboctahedron]", "Ga1": "4 Pd at 2.71 Å, 4 Ag at 3.21 Å and 4 Ba at 3.48 Å [distorted cuboctahedron]", "Ga2": "5 Pd (4 at 2.55 and 1 at 2.59 Å) and 4 Ba at 3.51 Å"}, "shortest_distances_of_other_pairs_Å": {"Ga–Ga": 3.97}, "lowest_mixture_of_other_formulas": [{"formula": "BaPd3Ga2", "space_group": "Imma", "share_of_atoms": 0.6, "formation_energy_eV_per_atom": -0.776, "structure_is_from": "our own calculations"}, {"formula": "BaPd2Ga2", "space_group": "P2_1/c", "share_of_atoms": 0.25, "formation_energy_eV_per_atom": -0.739, "structure_is_by_analogy": true}, {"formula": "BaAg2", "space_group": "P6/mmm", "share_of_atoms": 0.15, "formation_energy_eV_per_atom": -0.291, "structure_is_from": "the Materials Project"}], "energy_above_that_mixture_meV_per_atom": 74}, "structure": {"cell": {"a": 4.536, "c": 10.478}, "sites": [["Ba", "2g", 0, 0.5, 0.248], ["Pd", "1a", 0, 0, 0], ["Pd", "1b", 0.5, 0.5, 0], ["Pd", "2g", 0, 0.5, 0.6416], ["Ag", "1c", 0.5, 0.5, 0.5], ["Ga", "1d", 0, 0, 0.5], ["Ga", "2g", 0, 0.5, 0.8886]], "relaxed_in": "r²SCAN", "before_relaxation": {"source": "a calculated one from the Alexandria database", "space_group": "P-4m2", "cell": {"a": 4.594, "c": 10.507}, "sites": [["Ba", "2g", 0, 0.5, 0.2483], ["Pd", "1a", 0, 0, 0], ["Pd", "1b", 0.5, 0.5, 0], ["Pd", "2g", 0, 0.5, 0.642], ["Ag", "1c", 0.5, 0.5, 0.5], ["Ga", "1d", 0, 0, 0.5], ["Ga", "2g", 0, 0.5, 0.8879]]}}, "notes_on_the_results": {"notes": ["The BaAg₂ in the mixture lies 7 meV per atom below a measured form, which is in space group Imma (COD 2009180).", "No lower state came from starting with parallel spins."]}, "run_times": {"relaxation_and_ground_state": ["The learned potential PET-MAD, first guess at the structure, which DFT may not use (10 atoms): 16 s on 4 vCPUs (AMD EPYC).", "r²SCAN single point, 5 runs (10 atoms): from 17 s (144 k-points, light settings) to 29 s (384 k-points) on 4 vCPUs (AMD EPYC), summing to 1.9 min.", "r²SCAN relaxation (10 atoms, 192 k-points, 5 steps): 14 s on 16 vCPUs (AMD EPYC).", "r²SCAN single point with band energies (10 atoms, 196 k-points, bands at 121 k-points): 20 s on 16 vCPUs (AMD EPYC).", "Together these used 18 vCPU-minutes."]}}